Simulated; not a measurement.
{"series": "Exchange of X in WO2X2 with H2, in the gas", "what_changes": "the ligand X", "about": "These values are gathered from the members' own records, and the series may have further members that aren't given here. A pair of members is compared in the methods that have both. The methods disagree on it if two put it in opposite orders, each by more than any stated margin, and it's otherwise too close to tell if one is within that margin. Signs are counted likewise. A percentage is null where the mean size is within the margin. Agreement between methods doesn't show that they're right.", "quantities": [{"quantity": "the reaction's enthalpy at 298 K, in kJ/mol", "methods_and_checks": ["Single points, in Gaussian bases, on PBE0-D3(BJ) structures, with shared vibrational and spin–orbit terms. CCSD(T) is in a triple-zeta basis, with MP2's correction to quadruple zeta. A member may never have been made. The check that follows covers only the members that are marked as within it. On 30 measured exchange enthalpies (nearly all the mean, per ligand, of replacing all of a centre's halides, methyls or hydrides with HF or water), ωB97M-V is off by a mean of 5 kJ/mol (11%), and passes the marks that were set beforehand."], "members": [{"member": "WO2F2 (X = F)", "ωB97M-V": 111.9, "PBE0-D3(BJ)": 110.4, "r²SCAN-D4": 132.1, "ωB97M(2)": 111.7, "CCSD(T)": 111.5}, {"member": "WO2Cl2 (X = Cl)", "ωB97M-V": 109.6, "PBE0-D3(BJ)": 115.6, "r²SCAN-D4": 128.8, "ωB97M(2)": 116.4, "CCSD(T)": 115.8}, {"member": "WO2Br2 (X = Br)", "ωB97M-V": 113.0, "PBE0-D3(BJ)": 121.0, "r²SCAN-D4": 132.1, "ωB97M(2)": 125.8, "CCSD(T)": 123.3}, {"member": "WO2I2 (X = I)", "ωB97M-V": 109.0, "PBE0-D3(BJ)": 119.8, "r²SCAN-D4": 128.2, "ωB97M(2)": 126.4, "CCSD(T)": 123.1}], "agreement": {"margin": 4.0, "all methods": {"on_each_member's_sign": {"agree": 4, "disagree": 0}, "on_each_pair's_order": {"agree": 0, "disagree": 0, "too_close_to_tell": 6}}, "PBE0-D3(BJ) against ωB97M-V": {"on_each_member's_sign": {"agree": 4, "disagree": 0}, "on_each_pair's_order": {"agree": 0, "disagree": 0, "too_close_to_tell": 6}, "mean_difference": 5.82, "mean_absolute_difference_as_percent_of_the_mean_size": 5.9, "mean_absolute_difference_in_changes_between_members_as_percent_of_their_mean_size": null}, "r²SCAN-D4 against ωB97M-V": {"on_each_member's_sign": {"agree": 4, "disagree": 0}, "on_each_pair's_order": {"agree": 0, "disagree": 0, "too_close_to_tell": 6}, "mean_difference": 19.4, "mean_absolute_difference_as_percent_of_the_mean_size": 17.5, "mean_absolute_difference_in_changes_between_members_as_percent_of_their_mean_size": null}, "ωB97M(2) against ωB97M-V": {"on_each_member's_sign": {"agree": 4, "disagree": 0}, "on_each_pair's_order": {"agree": 0, "disagree": 0, "too_close_to_tell": 6}, "mean_difference": 9.2, "mean_absolute_difference_as_percent_of_the_mean_size": 8.4, "mean_absolute_difference_in_changes_between_members_as_percent_of_their_mean_size": null}, "CCSD(T) against ωB97M-V": {"on_each_member's_sign": {"agree": 4, "disagree": 0}, "on_each_pair's_order": {"agree": 0, "disagree": 0, "too_close_to_tell": 6}, "mean_difference": 7.55, "mean_absolute_difference_as_percent_of_the_mean_size": 7.0, "mean_absolute_difference_in_changes_between_members_as_percent_of_their_mean_size": null}}}, {"quantity": "the saddle point's enthalpy over the separate reactants at 298 K, in kJ/mol", "methods_and_checks": ["Single points, in Gaussian bases, on PBE0-D3(BJ) structures, with shared vibrational and spin–orbit terms. CCSD(T) is in a triple-zeta basis, with MP2's correction to quadruple zeta. A member may never have been made. The check that follows covers only the members that are marked as within it. A check on 9 measured activation energies (of β-hydride elimination from alkyls of B, Al and Ga, and of the decay of SiH4, Si2H6 and GeH4) missed its marks, as only 5 gave a saddle in PBE0. With ωB97M-V added for such saddles, 9 of the same cases give one, and ωB97M-V is off by a mean of 10 kJ/mol (6.3%), and most on Si2H6, whose saddle lies under its products. Its changes between like molecules are 83% off, and too few are clear for a verdict. Any complex of the two reactants isn't calculated here. Where a Lewis acid meets a base such as NH3 or H2O, the barrier from their complex can be higher by 100 kJ/mol or more."], "members": [{"member": "WO2F2 (X = F)", "ωB97M-V": 139.3, "PBE0-D3(BJ)": 129.8, "r²SCAN-D4": 133.2, "ωB97M(2)": 135.3, "CCSD(T)": 141.3}, {"member": "WO2Cl2 (X = Cl)", "ωB97M-V": 147.4, "PBE0-D3(BJ)": 135.6, "r²SCAN-D4": 141.5, "ωB97M(2)": 147.1, "CCSD(T)": 150.2}, {"member": "WO2Br2 (X = Br)", "ωB97M-V": 147.8, "PBE0-D3(BJ)": 136.5, "r²SCAN-D4": 142.9, "ωB97M(2)": 151.3, "CCSD(T)": 151.6}, {"member": "WO2I2 (X = I)", "ωB97M-V": 145.7, "PBE0-D3(BJ)": 133.9, "r²SCAN-D4": 140.2, "ωB97M(2)": 152.3, "CCSD(T)": 151.3}], "agreement": {"margin": 4.0, "all methods": {"on_each_member's_sign": {"agree": 4, "disagree": 0}, "on_each_pair's_order": {"agree": 3, "disagree": 0, "too_close_to_tell": 3}}, "PBE0-D3(BJ) against ωB97M-V": {"on_each_member's_sign": {"agree": 4, "disagree": 0}, "on_each_pair's_order": {"agree": 3, "disagree": 0, "too_close_to_tell": 3}, "mean_difference": -11.1, "mean_absolute_difference_as_percent_of_the_mean_size": 7.7, "mean_absolute_difference_in_changes_between_members_as_percent_of_their_mean_size": 27.2}, "r²SCAN-D4 against ωB97M-V": {"on_each_member's_sign": {"agree": 4, "disagree": 0}, "on_each_pair's_order": {"agree": 3, "disagree": 0, "too_close_to_tell": 3}, "mean_difference": -5.6, "mean_absolute_difference_as_percent_of_the_mean_size": 3.9, "mean_absolute_difference_in_changes_between_members_as_percent_of_their_mean_size": 14.7}, "ωB97M(2) against ωB97M-V": {"on_each_member's_sign": {"agree": 4, "disagree": 0}, "on_each_pair's_order": {"agree": 3, "disagree": 0, "too_close_to_tell": 3}, "mean_difference": 1.45, "mean_absolute_difference_as_percent_of_the_mean_size": 2.5, "mean_absolute_difference_in_changes_between_members_as_percent_of_their_mean_size": 130.9}, "CCSD(T) against ωB97M-V": {"on_each_member's_sign": {"agree": 4, "disagree": 0}, "on_each_pair's_order": {"agree": 3, "disagree": 0, "too_close_to_tell": 3}, "mean_difference": 3.55, "mean_absolute_difference_as_percent_of_the_mean_size": 2.4, "mean_absolute_difference_in_changes_between_members_as_percent_of_their_mean_size": 43.4}}}]}